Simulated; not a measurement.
{"formula": "Sr4La2Sb3O2", "space_group": "I4/mmm", "property": "Mössbauer parameters", "of": {"nucleus": "121Sb"}, "method": {"name": "r²SCAN+rVV10", "program": "dft", "known_error": "In our tests its isomer shifts missed 16 measured ones by 0.5 mm/s on average, and its quadrupole couplings missed 83 measured ones of various elements, three of them Sb's, by 10% in the median."}, "notes": ["The parameters are for atoms at rest. Velocities are for the γ ray of 37.13 keV. The coupling is eQVzz, for the ground level's tabulated quadrupole moment Q of −543 mb (Stone, IAEA, INDC(NDS)-0833, 2021). A site's number counts its element's sites in the structure's order.", "The isomer shift is against InSb, from the density at the nucleus by a straight line that is fitted to the measured shifts of 16 sites. In our tests that line put InSb itself at +0.47 mm/s, and not at zero. How well it ranks similar crystals hasn't been tested.", "Spin–orbit coupling is left out, which can move the gradients at and beside Sb. In our tests it moved some heavy elements' by next to nothing, and Bi's in Bi₂Se₃ by over half."], "values": {"sites": {"Sb1": {"isomer_shift_mm_per_s": 1.73, "quadrupole_coupling_mm_per_s": -0.58, "Vzz_1e21_V_per_m2": 1.32, "asymmetry": 0, "Vzz_axis": "along c"}, "Sb2": {"isomer_shift_mm_per_s": 1.55, "quadrupole_coupling_mm_per_s": 2.01, "Vzz_1e21_V_per_m2": -4.58, "asymmetry": 0, "Vzz_axis": "along c (towards a neighbouring La)"}}, "mean_isomer_shift_mm_per_s": 1.61}, "structure": {"cell": {"a": 4.917, "c": 26.419}, "sites": [["Sr", "8g", 0, 0.5, 0.0842], ["La", "4e", 0, 0, 0.3056], ["Sb", "2a", 0, 0, 0], ["Sb", "4e", 0, 0, 0.1785], ["O", "4e", 0, 0, 0.3931]], "relaxed_in": "r²SCAN+rVV10", "starting_structure": "a calculated one from the Alexandria database"}, "ground_state": {"method": "r²SCAN+rVV10", "program": "dft", "energy_above_hull_meV_per_atom": 61, "magnetic_order": "none"}, "notes_on_the_results": {"notes": ["By Löwdin's projections, Sb1's valence shell holds 1.41 s and 4.02 p electrons, of which the p orbital along the axis of Vzz holds 1.30 electrons, and the two across it 1.36 each on average; Sb2's valence shell holds 1.51 s and 3.98 p electrons, of which the p orbital along the axis of Vzz holds 1.36 electrons, and the two across it 1.31 each on average. These counts move charge from anions to cations, so they compare only between sites with like neighbours, and to about 0.03 electron. In our tests an imbalance of under 0.2 electron followed the gradient poorly. In a few test crystals an s electron was worth about −19 mm/s of shift, and a p electron +1."]}, "run_times": {"this_property": ["r²SCAN+rVV10 single point with electric field gradients (11 atoms, 675 k-points): 17 s on 16 vCPUs (Intel Xeon).", "r²SCAN+rVV10 single point with electric field gradients (11 atoms, 288 k-points): 40 s on 4 vCPUs (AMD EPYC).", "r²SCAN+rVV10 single point (11 atoms, 288 k-points): 34 s on 4 vCPUs (AMD EPYC).", "Together these used 9.5 vCPU-minutes."]}}